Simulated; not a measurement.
{"formula": "Sc3Au4In", "space_group": "P4/mmm", "property": "relaxed structure and formation energy", "method": {"name": "r²SCAN", "program": "our DFT code", "known_error": "On alloys and other crystals with few anions or none in our tests, it missed measured formation enthalpies by 0.05 eV per atom and volumes by 1.5% on average. Its competing phases and elements may have used any of our builds. Put on one zero, their energies agreed within 0.13 meV per atom in nine of ten, but about one magnetic run in fifty ended in another state."}, "notes": ["A learned potential took the relaxation's first steps, and DFT finished it. No distortion of lower symmetry was looked for, except any that an order of spins or orbitals brings, so the crystal may be unstable against one.", "The values with spin–orbit coupling rest on a further run, with no atom moved. All the others leave it out. In our tests on six compounds, our DFT code and VASP differed by 0.01 eV per atom on average in the coupling's effect on the formation energy.", "The hull is built from a list of measured and predicted phases of these elements, in the same method. Most of those were relaxed by a learned potential and then loosely by DFT, which in a few left the potential's cell as it was.", "In our tests the cohesive energies of 22 transition metals missed by 0.4 eV per atom on average, and a compound carries its elements' errors in proportion.", "The states at the Fermi level are averaged over about 0.1 eV.", "A label such as Sc1 counts that element's sites, in the structure's order.", "The formation energy is relative to hcp Sc (ferromagnetic in r²SCAN, unlike the real metal; the moments lower that metal by about 40 meV per Sc atom), fcc Au and tetragonal In.", "Our list of phases has no other structure of this formula, so none was compared."], "structure": {"cell": {"a": 4.705, "c": 6.986}, "sites": [["Sc", "1a", 0, 0, 0], ["Sc", "1b", 0, 0, 0.5], ["Sc", "1c", 0.5, 0.5, 0], ["Au", "4i", 0, 0.5, 0.2403], ["In", "1d", 0.5, 0.5, 0.5]], "relaxed_in": "r²SCAN", "before_relaxation": {"source": "a calculated one from the Alexandria database", "space_group": "P4/mmm", "cell": {"a": 4.722, "c": 7.089}, "sites": [["Sc", "1a", 0, 0, 0], ["Sc", "1b", 0, 0, 0.5], ["Sc", "1c", 0.5, 0.5, 0], ["Au", "4i", 0, 0.5, 0.2397], ["In", "1d", 0.5, 0.5, 0.5]]}}, "values": {"formation_energy_eV_per_atom": -0.767, "energy_above_hull_meV_per_atom": 77, "cohesive_energy_eV_per_atom": 4.29, "band_gap_eV": 0.0, "states_at_fermi_level_per_eV_per_atom": 0.49, "unenhanced_sommerfeld_coefficient_mJ_per_K2_per_mol_of_atoms": 1.17, "density_g_per_cm3": 11.14, "volume_Å3_per_atom": 19.33, "magnetic_order": "none", "formation_energy_with_spin_orbit_eV_per_atom": -0.79, "band_gap_with_spin_orbit_eV": 0.0, "states_at_fermi_level_with_spin_orbit_per_eV_per_atom": 0.5, "dimensions_of_bonding": 3, "is_polar": false, "nearest_neighbours_Å": {"Sc–Au": 2.89, "Au–In": 2.97}, "neighbours": {"Sc1": "8 Au at 2.89 Å and 6 Sc (4 at 3.33 and 2 at 3.49 Å)", "Sc2": "8 Au at 2.97 Å, 4 In at 3.33 Å and 2 Sc at 3.49 Å", "Sc3": "8 Au at 2.89 Å and 4 Sc at 3.33 Å", "Au": "6 Sc (4 at 2.89 and 2 at 2.97 Å), 2 In at 2.97 Å and 5 Au (4 at 3.33 and 1 at 3.36 Å)", "In": "8 Au at 2.97 Å and 4 Sc at 3.33 Å"}, "lowest_mixture_of_other_formulas": [{"formula": "Sc2Au2In", "space_group": "P4_2/mnm", "share_of_atoms": 0.625, "formation_energy_eV_per_atom": -0.825, "structure_is_from": "the Materials Project"}, {"formula": "ScAu2", "space_group": "I4/mmm", "share_of_atoms": 0.375, "formation_energy_eV_per_atom": -0.874, "structure_is_from": "the Materials Project"}], "energy_above_that_mixture_meV_per_atom": 77}, "notes_on_the_results": {"notes": ["No lower state came from starting with parallel or opposed spins."]}, "run_times": {"relaxation_and_ground_state": ["The learned potential PET-MAD, first guess at the structure, which DFT may not use (8 atoms): 14 s on 4 vCPUs (AMD EPYC).", "Our DFT code, r²SCAN single point, 10 runs: from 8 s (8 atoms, 256 k-points, light settings) to 26 s (16 atoms, 108 k-points, spin-polarised, light settings) on 4 vCPUs, summing to 2.5 min.", "Our DFT code, r²SCAN single point, 2 runs (16 atoms, spin-polarised, light settings): 11 s (108 k-points) and 22 s (128 k-points) on 16 vCPUs (AMD EPYC).", "Our DFT code, r²SCAN relaxation (8 atoms, 256 k-points, 5 steps): 18 s on 4 vCPUs (AMD EPYC).", "Our DFT code, r²SCAN single point with band energies (8 atoms, 294 k-points, bands at 157 k-points): 18 s on 4 vCPUs (AMD EPYC).", "Our DFT code, r²SCAN single point with density of states (8 atoms, 108 k-points, 864-point k-mesh for the density of states): 17 s on 4 vCPUs (AMD EPYC).", "Our DFT code, r²SCAN+SOC single point with density of states (8 atoms, 108 k-points, 864-point k-mesh for the density of states): 15 s on 16 vCPUs (AMD EPYC).", "Together these used 27 vCPU-minutes."]}}